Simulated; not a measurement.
{"material": "amorphous SiO₂/largely crystalline HfO₂ with an oxide layer of 50% Mg and 50% Sc", "family": "dipole layers between amorphous silica and largely crystalline hafnia", "design": {"dopant": "Sc", "codopant": "Mg", "share": 50}, "added_cations_1e14_per_cm2": {"Mg": 3.63, "Sc": 3.63}, "method": "Learned potentials made this structure. NEP89 quenched the two films, and PET-MAD relaxed them, and then, with every mass set to 25 u, melted the middle of the stack at 5000 K, held it at 3200 K for 4.5 ps, cooled it to 1400 K in 9 ps and then to 100 K, and relaxed it. r²SCAN at 500 eV (PAW, Γ point, dipole correction) then relaxed it for up to 12 steps, towards 0.12 eV/Å. Atoms tagged 0 stayed where the potentials put them, and those tagged 2 moved as one body. The undoped stacks' and crystalline oxides' values were calculated beforehand in the DFT code, with the same PAW files. A threshold shift is the vacuum step of a blank, which is the same stack with a layer of HfO₂, less this stack's.", "check_against_measurements": "This method missed its check: for six elements, differences between mean shifts were 0.32 V off, where 0.25 was allowed and predicting no change gives 0.44. That supports a large change's direction, and not its size. The other quantities are unchecked. Measured with Sc alone, in other stacks: −0.05 V for a whole film of its oxide, with fixed charge taken out (Adachi et al., ECS Transactions 11(4), 157, 2007).", "limits": "There is no silicon channel, gate metal or fixed charge, and the layer was put at the interface by hand. The potentials have no explicit long-range electrostatics. PET-MAD's energies favour large dipoles more than r²SCAN's do, so it probably exaggerates differences between layers. The slab's free faces can set its gap. The melt's height is fixed by an assumed volume for each oxide, which the added thickness mostly repeats.", "note": "This is one small glass. Its step scatters from glass to glass by 0.6 to 1.2 V, depending on the layer, so only the mean of many is a prediction. A state's shares are as the DFT code divides it among the atoms, and another division would give other shares.", "zero_of_the_shifts": "The blank only adds HfO₂ to HfO₂, which should shift nothing, yet its vacuum step lies 0.26 ± 0.05 V from that of the stack with no layer, for an unknown cause. So the zero of these shifts is unsure by about that much, and those from the blank were mostly more negative than the measured ones.", "threshold_shift_of_all_cells_V": {"mean": -0.277, "standard_error": 0.072, "cells": 128, "mean_from_the_stack_with_no_layer": -0.012}, "r2SCAN": {"vacuum_step_hafnia_less_silica_eV": -2.187, "slab_gap_eV": 3.563, "highest_filled_state_shares": {"O": 0.95, "Si": 0.03, "Hf": 0.0, "Sc": 0.01, "Mg": 0.02}, "lowest_empty_state_shares": {"O": 0.41, "Si": 0.0, "Hf": 0.57, "Sc": 0.01, "Mg": 0.0}, "threshold_shift_V": 0.772, "largest_force_left_eV_per_angstrom": 0.342, "dopants": {"Mg": {"effective_coordination_number": 4.29, "oxygen_bond_angstrom": 2.047, "share_of_its_oxygens_on_Si": 0.71, "share_of_its_oxygens_on_Hf": 0.5}, "Sc": {"effective_coordination_number": 4.0, "oxygen_bond_angstrom": 2.02, "share_of_its_oxygens_on_Si": 0.62, "share_of_its_oxygens_on_Hf": 0.5}}, "Si_O_Si_bridges": 37, "oxygens_on_one_Si": 22, "O_O_bonds": 0}, "structure_from_the_learned_potentials": {"cell_angstrom": [10.5, 10.5, 28.0], "elements": "O O O O O Si Si O Si Si Si O Si Si O O O Si O Si Si O O Si Si Si O O O O O Si O O O O O O O O Si O O O Si O O O O O O O O Si O O O Si Si O Si Si Si O Si O Si O O O O O Hf O O O Hf O Hf O O O O O O O Hf O O O Hf Hf O O O O Hf O O O O O O Hf Hf O Hf O Hf O O Hf O O Hf Hf O O Hf O Hf O Hf O Hf O Hf O O Hf O Hf O O Hf O O O O O O O Hf Hf O O Sc O Mg Sc O Mg O Sc O Sc O Mg O Mg O O", "tags": "101011000000111100101101001100010011001110100001010111001011010010110110211222221212112212212221212111111112222111222112211211122212121221211211111111111111111111", "positions_angstrom": [[10.398, 4.731, 13.083], [6.463, 9.793, 5.062], [1.561, 3.909, 15.117], [7.145, 3.904, 5.443], [4.145, 4.464, 13.07], [9.473, 0.77, 8.888], [5.062, 9.721, 5.9], [4.737, 3.018, 5.986], [2.286, 0.317, 5.98], [1.471, 7.931, 7.248], [6.609, 5.971, 8.335], [3.157, 4.156, 7.716], [0.083, 9.63, 13.776], [0.849, 5.177, 14.291], [1.372, 8.046, 8.881], [4.311, 1.97, 13.618], [5.326, 6.929, 7.96], [5.747, 4.28, 6.178], [4.144, 7.787, 14.194], [3.699, 2.698, 7.176], [1.548, 7.012, 10.188], [4.834, 2.571, 11.069], [3.79, 0.089, 5.344], [4.978, 3.115, 12.634], [8.681, 3.822, 6.011], [6.807, 9.943, 8.329], [3.112, 0.57, 10.27], [5.202, 7.414, 11.586], [4.597, 8.189, 5.79], [6.177, 4.528, 7.728], [0.676, 4.201, 8.355], [3.812, 2.013, 9.935], [8.748, 3.639, 7.63], [8.982, 10.395, 5.123], [7.096, 9.701, 18.737], [6.794, 6.234, 9.898], [1.889, 9.407, 6.691], [8.011, 6.479, 7.614], [9.833, 2.198, 9.536], [7.821, 0.576, 8.943], [2.156, 4.292, 8.977], [4.516, 2.015, 8.394], [7.285, 1.178, 14.912], [9.978, 0.842, 7.339], [9.97, 1.032, 5.723], [5.452, 10.163, 7.439], [8.366, 7.775, 5.3], [2.531, 3.047, 9.93], [2.732, 6.909, 6.996], [2.402, 8.025, 11.116], [0.962, 0.732, 5.115], [9.235, 7.714, 17.073], [6.561, 3.346, 13.038], [5.551, 8.27, 14.754], [9.45, 2.54, 5.364], [2.49, 1.681, 6.853], [7.846, 7.969, 11.401], [7.912, 9.303, 5.641], [6.391, 7.685, 10.603], [6.365, 8.948, 9.549], [9.066, 6.73, 6.355], [8.798, 1.004, 15.389], [4.341, 6.862, 6.651], [4.889, 5.607, 5.746], [7.973, 7.966, 12.988], [9.337, 5.275, 5.673], [9.708, 3.692, 8.933], [5.331, 9.62, 15.672], [0.046, 7.358, 6.685], [2.374, 5.681, 9.786], [9.104, 4.567, 10.105], [7.828, 9.237, 7.275], [9.634, 9.462, 21.398], [1.436, 7.604, 17.067], [9.363, 2.419, 19.319], [0.247, 0.712, 21.119], [6.966, 7.712, 22.489], [5.814, 2.462, 22.928], [4.375, 2.46, 21.409], [3.006, 9.454, 22.871], [6.454, 7.342, 18.317], [0.562, 5.962, 22.934], [4.044, 2.624, 19.253], [5.815, 5.965, 22.928], [1.619, 2.845, 18.409], [7.269, 2.165, 17.935], [6.966, 4.213, 22.494], [3.005, 5.957, 22.882], [1.934, 9.626, 18.437], [0.248, 4.21, 21.122], [9.632, 2.462, 21.401], [2.805, 7.698, 18.755], [2.969, 0.71, 20.923], [5.495, 4.21, 21.112], [3.006, 2.452, 22.887], [4.241, 9.1, 19.322], [9.633, 5.962, 21.397], [4.87, 0.647, 17.864], [0.563, 2.459, 22.938], [1.011, 0.845, 16.934], [4.15, 6.037, 19.252], [6.245, 7.082, 15.675], [3.379, 2.01, 16.544], [5.281, 2.672, 17.579], [0.053, 6.11, 17.518], [6.248, 4.401, 18.465], [0.388, 9.462, 17.105], [5.496, 7.708, 21.103], [4.377, 5.958, 21.408], [2.972, 7.698, 20.923], [8.253, 2.466, 22.866], [8.217, 7.93, 18.859], [9.264, 2.541, 15.634], [4.075, 7.61, 17.155], [1.714, 7.707, 22.508], [1.713, 4.207, 22.514], [8.222, 4.212, 20.909], [1.998, 6.259, 13.962], [5.456, 5.908, 17.329], [8.222, 0.716, 20.909], [6.963, 0.713, 22.492], [1.538, 5.907, 18.892], [2.72, 1.11, 18.213], [8.254, 9.463, 22.859], [2.858, 4.344, 18.878], [5.606, 3.073, 15.67], [8.42, 0.725, 18.739], [2.97, 4.2, 20.93], [0.564, 9.46, 22.935], [4.379, 9.458, 21.4], [10.025, 4.202, 17.536], [1.715, 0.708, 22.51], [8.069, 6.392, 13.449], [0.25, 7.713, 21.114], [8.263, 4.006, 18.575], [5.815, 9.462, 22.922], [8.254, 5.966, 22.861], [0.938, 9.12, 15.087], [8.224, 7.71, 20.907], [7.616, 4.964, 16.414], [9.122, 6.02, 19.119], [5.493, 0.712, 21.107], [1.616, 9.846, 10.657], [5.391, 9.232, 17.742], [9.788, 0.441, 14.264], [9.654, 9.485, 19.127], [8.295, 6.497, 15.444], [0.142, 6.752, 10.872], [3.851, 6.466, 12.675], [7.349, 3.319, 14.804], [10.329, 5.878, 15.462], [2.434, 7.696, 15.196], [3.937, 4.53, 17.134], [9.316, 5.619, 11.677], [8.999, 0.111, 16.78], [0.622, 2.805, 16.527], [6.765, 8.721, 13.751], [3.55, 3.381, 14.931], [0.978, 9.983, 12.51], [5.326, 0.99, 14.916], [10.405, 10.232, 9.71], [9.406, 8.531, 13.503]]}, "structure_after_r2SCAN": {"cell_angstrom": [10.5, 10.5, 28.0], "elements": "O O O O O Si Si O Si Si Si O Si Si O O O Si O Si Si O O Si Si Si O O O O O Si O O O O O O O O Si O O O Si O O O O O O O O Si O O O Si Si O Si Si Si O Si O Si O O O O O Hf O O O Hf O Hf O O O O O O O Hf O O O Hf Hf O O O O Hf O O O O O O Hf Hf O Hf O Hf O O Hf O O Hf Hf O O Hf O Hf O Hf O Hf O Hf O O Hf O Hf O O Hf O O O O O O O Hf Hf O O Sc O Mg Sc O Mg O Sc O Sc O Mg O Mg O O", "tags": "101011000000111100101101001100010011001110100001010111001011010010110110211222221212112212212221212111111112222111222112211211122212121221211211111111111111111111", "positions_angstrom": [[10.294, 5.05, 13.03], [6.463, 9.793, 5.062], [1.664, 4.426, 14.925], [7.145, 3.904, 5.443], [4.157, 4.859, 12.802], [9.455, 0.795, 8.875], [5.062, 9.721, 5.9], [4.737, 3.018, 5.986], [2.286, 0.317, 5.98], [1.471, 7.931, 7.248], [6.609, 5.971, 8.335], [3.157, 4.156, 7.716], [-0.118, 10.059, 13.601], [0.864, 5.624, 14.077], [1.409, 8.113, 8.87], [4.569, 2.523, 13.636], [5.326, 6.929, 7.96], [5.747, 4.28, 6.178], [4.082, 8.259, 14.021], [3.699, 2.698, 7.176], [1.544, 7.082, 10.171], [4.863, 2.746, 11.01], [3.79, 0.089, 5.344], [5.069, 3.536, 12.46], [8.681, 3.822, 6.011], [6.807, 9.943, 8.329], [3.138, 0.648, 10.303], [5.261, 7.542, 11.559], [4.597, 8.189, 5.79], [6.177, 4.528, 7.728], [0.676, 4.201, 8.355], [3.83, 2.092, 9.935], [8.748, 3.639, 7.63], [8.982, 10.395, 5.123], [7.301, 10.298, 18.565], [6.792, 6.234, 9.902], [1.889, 9.407, 6.691], [8.011, 6.479, 7.614], [9.81, 2.216, 9.545], [7.81, 0.583, 8.948], [2.152, 4.326, 8.97], [4.516, 2.015, 8.394], [7.2, 1.992, 14.994], [9.978, 0.842, 7.339], [9.97, 1.032, 5.723], [5.452, 10.163, 7.439], [8.366, 7.775, 5.3], [2.534, 3.102, 9.946], [2.732, 6.909, 6.996], [2.415, 8.1, 11.104], [0.962, 0.732, 5.115], [9.461, 8.394, 16.858], [6.659, 3.907, 12.745], [5.546, 8.659, 14.495], [9.45, 2.54, 5.364], [2.49, 1.681, 6.853], [7.919, 7.989, 11.261], [7.912, 9.303, 5.641], [6.415, 7.708, 10.544], [6.349, 8.959, 9.518], [9.066, 6.73, 6.355], [8.775, 1.648, 15.186], [4.341, 6.862, 6.651], [4.889, 5.607, 5.746], [7.938, 8.168, 12.836], [9.337, 5.275, 5.673], [9.708, 3.706, 8.928], [5.507, 10.01, 15.422], [0.046, 7.358, 6.685], [2.344, 5.738, 9.759], [9.123, 4.629, 10.07], [7.828, 9.237, 7.275], [9.867, 10.098, 21.145], [1.63, 8.237, 16.822], [9.604, 3.029, 19.068], [0.48, 1.348, 20.866], [7.198, 8.348, 22.236], [6.047, 3.098, 22.675], [4.607, 3.096, 21.156], [3.239, 10.09, 22.618], [6.728, 7.933, 17.92], [0.795, 6.599, 22.681], [4.327, 3.221, 18.951], [6.047, 6.602, 22.675], [1.91, 3.312, 18.12], [7.501, 2.846, 17.719], [7.199, 4.849, 22.241], [3.238, 6.593, 22.629], [2.131, 10.247, 18.236], [0.48, 4.847, 20.869], [9.864, 3.099, 21.148], [3.019, 8.302, 18.501], [3.202, 1.347, 20.67], [5.727, 4.846, 20.859], [3.238, 3.089, 22.634], [4.44, 9.808, 19.057], [9.866, 6.599, 21.144], [5.247, 1.23, 17.436], [0.795, 3.096, 22.685], [1.392, 1.387, 16.533], [4.356, 6.622, 19.03], [6.303, 7.465, 15.35], [3.832, 2.612, 16.209], [5.549, 3.338, 17.294], [0.238, 6.704, 17.285], [6.448, 5.028, 18.256], [0.572, 10.095, 16.928], [5.728, 8.345, 20.85], [4.61, 6.594, 21.155], [3.205, 8.334, 20.67], [8.486, 3.102, 22.613], [8.42, 8.555, 18.617], [9.419, 3.133, 15.286], [4.306, 8.184, 16.986], [1.947, 8.344, 22.254], [1.945, 4.843, 22.261], [8.455, 4.848, 20.656], [1.99, 6.678, 13.611], [5.59, 6.413, 17.039], [8.455, 1.352, 20.656], [7.196, 1.349, 22.239], [1.741, 6.535, 18.654], [3.041, 1.655, 17.884], [8.486, 10.099, 22.606], [2.986, 4.929, 18.644], [5.894, 4.494, 15.6], [8.58, 1.374, 18.526], [3.202, 4.836, 20.677], [0.796, 10.096, 22.682], [4.612, 10.095, 21.147], [10.359, 4.777, 17.373], [1.947, 1.344, 22.257], [8.043, 6.636, 13.42], [0.483, 8.349, 20.86], [8.484, 4.675, 18.353], [6.047, 10.098, 22.668], [8.487, 6.602, 22.608], [0.821, 9.669, 14.876], [8.457, 8.346, 20.653], [8.145, 5.753, 16.495], [9.38, 6.667, 18.922], [5.725, 1.348, 20.854], [1.618, 9.923, 10.579], [5.633, 9.766, 17.514], [9.445, 0.83, 13.962], [9.87, 10.142, 18.872], [8.481, 7.205, 15.334], [0.121, 6.887, 10.813], [3.737, 6.836, 12.485], [7.477, 4.096, 14.463], [10.518, 6.507, 15.24], [2.271, 8.208, 14.808], [3.933, 5.186, 16.916], [9.202, 5.815, 11.543], [9.205, 0.828, 16.577], [0.733, 3.316, 16.302], [6.721, 9.047, 13.414], [3.715, 4.066, 14.726], [0.831, 10.274, 12.338], [5.262, 1.417, 14.998], [10.401, 10.242, 9.656], [9.322, 8.797, 13.441]]}, "run_times": ["melt and quench of 2 cells with the learned potential PET-MAD, 64 runs (162 atoms): 2,001 to 4,975 s each on 4 vCPUs (AMD EPYC, Intel Xeon).", "r²SCAN relaxation, 128 runs (162 atoms): 108 to 693 s each on 16 vCPUs (AMD EPYC, Intel Xeon).", "HSE06 single point, 4 runs (162 atoms): 415 to 692 s each on 16 vCPUs (AMD EPYC)."]}